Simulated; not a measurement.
{"film": "amorphous InGaZnO₄ of low density (4.75 g/cm³)", "defect": "an oxygen vacancy", "method": "Plane-wave PAW DFT in VASP 6.6.1, with the potentials In_d, Ga_d_GW, Zn, O and H, at 450 eV, in a periodic amorphous cell of about 72 metal atoms, made self-consistent at the one k-point (¼, ¼, ¼). Each run begins with a rough one in PBEsol, which in a charged cell gives a BRMIX warning, as it starts from neutral atoms. Every run is a single point at a structure that r²SCAN relaxed in our DFT code, in a cell that a learned potential had quenched. A defect's structure is a minimum from a search about one site. It needn't be the lowest there, nor its charge the stable one. The cell has one defect for about 100 O, and a uniform background cancels any charge. Its O are matched to the perfect film's by the least movement, which also names any vacant site, and a distance from the defect is from the nearest of that site and its H. r²SCAN and LAK are meta-GGAs, and HSE06 is a screened hybrid. A quadrupole coupling, as NMR sees it, is C_Q = eQV_zz/h, where V_zz is the largest principal value in size of the electric field gradient at the nucleus, with the atoms at rest and no spin. η is that tensor's asymmetry, from 0 to 1, and near 1 the sign of C_Q means little. Q is 2.85783 for ²H, −25.58 for ¹⁷O, 772 for ¹¹⁵In, 107 for ⁷¹Ga and 122 for ⁶⁷Zn, in mb (Pyykkö, Mol. Phys. 116, 1328, 2018), the last good to 8%. The cores are frozen, so their polarisation is left out. The atoms described are any H, any hydroxyl's O, the nearest metal to any H on metal and, where electrons are trapped, the nearby metal or pair of metals whose spheres gain most s electrons in r²SCAN. Beside an H, those must also match the metals that hold the electrons in our DFT code. If that leaves no O or no metal, the most changed one is added, which is that within 4 Å whose 1s level the defect moves most, up or down. In, Ga and Zn count as bonded to O within 2.65, 2.35 and 2.5 Å, and to H within 2.45, 2.2 and 2.25, and H to O within 1.3.", "film's_making": "The film is modelled by 8 cubic, periodic and stoichiometric cells of 168 atoms, with no surface and no hydrogen of their own. A learned potential cooled each from a melt, at 10 K/ps from 1,900 to 700 K, in a swollen box that it then released, which left it less dense, with wider voids. r²SCAN relaxed the cells to zero pressure, though a cube keeps a shear stress of about 1 GPa, and aged them: it put a vacancy (neutral, and +2) or a proton at each O, or a hydride beside each metal atom, relaxed, undid that and relaxed again, and kept any form that was over 0.04 eV lower with no O–O or metal–metal bond. A wider search can still find lower ones. A sputtered or ALD film isn't made so, and its structure may differ.", "known_errors": "Against PySCF's r²SCAN with all electrons in 11 small molecules, the gradients at In, Ga and Zn were on average 10 to 12% too small with the usual potentials, and 2 to 4% with semicore ones, which free the next s and p shells. With either they were about 4% too small at O, and 3% too large at H. In four cells of amorphous InGaZnO₄, semicore potentials raised In's by 10%, Ga's by 9% and Zn's by 4%. No value here is corrected for that. In five defects' cells with the usual potentials, a cutoff of 600 eV or four k-points moved an element's in r²SCAN by under 1% on average. No larger cell was tried, and no second code has repeated a film.", "lab_check": "Against seven measured couplings of Zn, Ga and O in crystalline oxides and hydroxides, r²SCAN's median miss was 20%, which misses our bar of 15%, LAK's 20% and HSE06's 18%. r²SCAN's were 20 to 26% too small at three Ga, 43% at the one Zn, and up to 17% too large at three O. With semicore potentials, which we tried afterwards, its median miss was 18%. We found none at In or H, or in a film.", "series": "Quadrupole couplings: oxygen vacancies in amorphous InGaZnO₄ of low density (4.75 g/cm³)", "cell": {"name": "cell 7, site 130", "atoms_with_no_defect": "In24 Ga24 Zn24 O96", "side_Å": 13.74, "film's_density_g/cm³": 4.75}, "charge": "+2", "metals_about_the_vacant_site_in_the_perfect_film": "In2Ga", "atoms_within_4_Å_of_the_defect_or_described_below,_by_their_numbers_in_this_cell,_xyz_in_Å": "the vacant site: 0.00 0.00 0.00; Ga 39: -0.62 -1.07 1.62; O 87: -1.79 0.31 1.06; O 120: 1.18 -1.39 1.08; In 20: 0.08 -0.56 -2.34; O 112: 0.60 1.39 -2.14; Zn 61: 2.05 0.14 1.90; Ga 45: -1.18 1.96 1.65; In 18: 1.19 2.52 -0.53; O 129: 2.58 1.34 0.52; O 140: 0.41 1.62 2.55; O 107: -1.76 -1.49 -2.24; O 158: -0.75 3.15 0.30; O 85: -1.43 -2.66 1.40; O 139: 1.01 -2.42 -2.17; O 119: -0.45 -1.03 3.45; Ga 34: -3.70 0.24 0.63; Ga 37: 1.88 -3.12 1.40", "about_this_form": ["The film doesn't go back once this defect is undone, so its changes include a lasting rearrangement."], "nuclei": [{"nucleus": "¹⁷O of atom 120", "is": "the most changed O within 4 Å", "neighbours_(and_how_many_O_each_metal_has)": "Ga at 1.89 Å (4 O), Ga at 1.91 Å (4 O), Zn at 1.95 Å (4 O)", "from_the_defect_Å": 2.12, "in_the_perfect_film": "Ga at 1.77 Å (4 O), Zn at 1.94 Å (4 O), Zn at 1.96 Å (3 O)", "moved_from_there_Å": 1.67, "in_the_perfect_film_in_r²SCAN": {"C_Q_MHz": -4.43, "η": 0.82}, "C_Q_MHz": {"r²SCAN": -5.64, "LAK": -5.44, "HSE06": -5.79}, "η": {"r²SCAN": 0.84, "LAK": 0.79, "HSE06": 0.84}}, {"nucleus": "⁷¹Ga of atom 37", "is": "the most changed metal within 4 Å", "neighbours": "O at 1.83, 1.86, 1.89 and 1.91 Å; nearest metal In at 3.10 Å", "from_the_defect_Å": 3.9, "in_the_perfect_film": "O at 1.77, 1.82, 1.85 and 1.88 Å; nearest metal In at 3.03 Å", "moved_from_there_Å": 0.57, "in_the_perfect_film_in_r²SCAN": {"C_Q_MHz": -22.4, "η": 0.87}, "C_Q_MHz": {"r²SCAN": 14.5, "LAK": 14.4, "HSE06": 15.0}, "η": {"r²SCAN": 0.37, "LAK": 0.36, "HSE06": 0.35}}], "other_atoms_within_4_Å": {"columns": "the atom (and its neighbours), its distance from the defect in Å, C_Q in MHz in the perfect film in r²SCAN, the same here in r²SCAN, LAK and HSE06, and η here in r²SCAN", "rows": ["Ga 39 (4 O) 2.04 -17.0 -10.1 -10.0 -10.5 0.83", "O 87 (Ga3) 2.10 5.65 5.85 5.37 6.06 0.32", "In 20 (4 O, was 5 O) 2.40 273 -260 -254 -275 0.77", "O 112 (In3) 2.62 4.82 6.03 5.43 6.31 0.42", "Zn 61 (4 O) 2.80 16.0 33.0 33.4 33.5 0.29", "Ga 45 (4 O) 2.82 12.4 8.2 8.2 8.7 0.71", "In 18 (5 O) 2.84 217 361 357 380 0.59", "O 129 (In2Zn) 2.96 4.22 4.53 4.24 4.66 0.52", "O 140 (InGaZn2, was InGaZn) 3.05 3.62 -2.47 -2.44 -2.52 0.60", "O 107 (In2Ga) 3.21 5.33 5.59 5.15 5.84 0.55", "O 158 (In2GaZn) 3.25 4.32 4.48 4.18 4.68 0.34", "O 85 (InGaZn) 3.33 5.07 4.59 4.24 4.77 0.55", "O 139 (In2Ga) 3.41 4.36 -4.37 -4.10 -4.52 0.98", "O 119 (In2Ga, was InGaZn) 3.63 -2.90 4.92 4.44 5.18 0.49", "Ga 34 (4 O) 3.76 17.1 19.6 19.7 20.5 0.31"]}, "run_times": ["r²SCAN ground state, with core levels and field gradients, in VASP, 2 runs (167 to 168 atoms): 715 to 931 s each on 16 vCPUs (AMD EPYC).", "LAK ground state, with core levels and field gradients, in VASP (167 atoms): 1,059 s on 16 vCPUs (Intel Xeon).", "HSE06 ground state, with core levels and field gradients, in VASP (167 atoms): 2,628 s on 16 vCPUs (AMD EPYC)."]}